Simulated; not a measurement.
{"formula": "VCr2Ru5", "space_group": "Fmm2", "property": "orbital make-up of the electronic states", "method": {"name": "r²SCAN, with Löwdin's projections of the states", "program": "our DFT code", "known_error": "In our tests on 61 crystals, our DFT code and VASP agreed within 0.05 eV on a centre and 1 point on a share nine times in ten, but another choice of orbitals often changes a share by 10 to 60% of itself, and typically moves a centre by 0.1 eV, or by 0.3 for an early metal's d and 0.7 for a metal's p."}, "notes": ["Our DFT code projects the states on free atoms' orbitals, made orthogonal by Löwdin's method, and our own script averages over energy, so counts and shares are approximate.", "A shell's centre is the mean energy of the middle 80% of its filled states, over all its element's atoms, and its marks are the means around their 10% and 90% points. Its count includes its share of the bonds, so a formally empty shell has one too.", "Energies are from the Fermi level, and states are counted down to −12 eV, or −17 for V 3d and Cr 3d. A shell may have gaps between its marks, so its centre is a mean and needn't be a level. Weight in a distant band can pull a mark far out, and the centre too.", "Densities of states are of both spins, and are converged to about 5%, except beside narrow peaks and in dips. Those at the Fermi level are averaged over about 0.1 eV, so beside a steep edge they take in its tail.", "The rest of the states lies in shells that aren't named, such as most elements' outer s, or in no orbital, as between the atoms. Most metals' empty p shells aren't projected on, so their neighbours' counts and shares take in part of that weight.", "The remaining notes are on the crystal's structure and ground state.", "r²SCAN puts the magnetic metals Cr, Fe and Co too low in energy beside many of their compounds, so one that has been made can seem unstable, most of all where that element is among its competing phases.", "r²SCAN can give a metal moments that are too large, or that the real one lacks, and can choose the wrong order."], "values": {"filled_shells": {"V 3d": {"electrons_per_atom": 3.8, "centre_eV": -2.03, "lower_mark_eV": -4.6, "upper_mark_eV": -0.3}, "Cr 3d": {"electrons_per_atom": 5.0, "centre_eV": -2.05, "lower_mark_eV": -4.5, "upper_mark_eV": -0.5}, "Ru 4d": {"electrons_per_atom": 7.3, "centre_eV": -2.87, "lower_mark_eV": -5.0, "upper_mark_eV": -0.7}}, "states_at_the_fermi_level_per_eV_per_atom": 0.92, "mean_states_per_eV_per_atom_in_ranges_from_the_fermi_level": {"−1.5 to 0 eV": 1.35, "−0.3 to 0 eV": 1.07, "0 to 0.3 eV": 0.87, "0 to 1.5 eV": 0.86}, "shares_at_the_fermi_level_percent": {"Ru 4d": 58, "Cr 3d": 19, "V 3d": 13, "the rest": 10}, "states_at_the_fermi_level_per_eV_per_atom_of_its_element": {"V 3d": 0.95, "Cr 3d": 0.7, "Ru 4d": 0.86}}, "structure": {"cell": {"a": 5.424, "b": 8.557, "c": 9.191}, "sites": [["V", "4a", 0, 0, 0], ["Cr", "8c", 0, 0.2441, 0.32], ["Ru", "4a", 0, 0, 0.4909], ["Ru", "8b", 0.25, 0.25, 0.0688], ["Ru", "8d", 0.2458, 0, 0.749]], "relaxed_in": "r²SCAN", "starting_structure": "a calculated one from the Alexandria database"}, "ground_state": {"method": "r²SCAN", "program": "our DFT code", "energy_above_hull_meV_per_atom": 86, "magnetic_order": "antiferromagnetic"}, "notes_on_the_results": {"notes": ["Within 1.5 eV of the Fermi level the density of states, per eV and atom and averaged over about 0.1 eV, is highest (1.62) at the lower end of that range. Within 1.5 eV of the Fermi level it is lowest (0.60) at +0.45 eV."]}, "run_times": {"this_property": ["Our DFT code, r²SCAN single point with density of states (8 atoms, 9×9×9 k-mesh, 16×16×16 k-mesh for the density of states, spin-polarised): 2.5 min on 16 vCPUs (AMD EPYC)."]}}